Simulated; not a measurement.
{"formula": "Co2ZnIn5", "space_group": "P4_2/m", "property": "electric field gradients and quadrupole couplings", "method": {"name": "r²SCAN", "program": "dft", "known_error": "In our tests on 74 crystals, none a known magnet or with a U, 83 quadrupole couplings lay typically 10% from the measured ones, but small ones can be far off, and in four salts with nearly degenerate d orbitals Fe's Mössbauer splittings were mostly 1.6 to 3 times too large."}, "notes": ["The gradients are for atoms at rest. Vzz is the tensor's principal value of largest size. A coupling is the size of eQVzz/h, for the isotope's tabulated quadrupole moment Q (Stone, IAEA, INDC(NDS)-0833, 2021). A site's number counts its element's sites in the structure's order.", "Spin–orbit coupling is left out, which can move the gradients at and beside In. In our tests it moved some heavy elements' by next to nothing, and Bi's in Bi₂Se₃ by over half.", "The gradients are those of the magnetic state, whose order, uneven filling of the orbitals or slight distortion can give a site a gradient or an asymmetry that the structure's symmetry forbids. Where it makes a site's atoms differ, the largest is given. An NQR line leaves out the hyperfine field of that order, which would split it.", "The remaining notes are on the crystal's structure and ground state.", "r²SCAN can give a metal moments that are too large, or that the real one lacks, and can choose the wrong order."], "caution": "Some of these results are doubtful; see the notes after them.", "structure": {"cell": {"a": 6.693, "c": 7}, "sites": [["Co", "4j", 0.1509, 0.3481, 0], ["Zn", "2a", 0, 0, 0], ["In", "2b", 0.5, 0.5, 0], ["In", "8k", 0.1459, 0.6728, 0.2396]], "relaxed_in": "r²SCAN", "starting_structure": "a calculated one from the Open Quantum Materials Database"}, "values": {"sites": {"Co": {"Vzz_1e21_V_per_m2": 1.32, "asymmetry": 0.34, "isotope": "59Co", "quadrupole_coupling_size_MHz": 13.4, "highest_NQR_line_MHz": 2.83}, "Zn": {"Vzz_1e21_V_per_m2": -10.6, "asymmetry": 0.12, "isotope": "67Zn", "quadrupole_coupling_size_MHz": 31.4, "highest_NQR_line_MHz": 9.38}, "In1": {"Vzz_1e21_V_per_m2": -30.3, "asymmetry": 0.12, "Vzz_axis": "at right angles to c (towards a neighbouring Co)", "isotope": "115In", "quadrupole_coupling_size_MHz": 565, "highest_NQR_line_MHz": 94.1}, "In2": {"Vzz_1e21_V_per_m2": -21.8, "asymmetry": 0.75, "Vzz_axis": "towards a neighbouring Co", "isotope": "115In", "quadrupole_coupling_size_MHz": 407, "highest_NQR_line_MHz": 64.5}}}, "ground_state": {"method": "r²SCAN", "program": "dft", "energy_above_hull_meV_per_atom": 0, "magnetic_order": "ferromagnetic"}, "notes_on_the_results": {"notes": ["By Löwdin's projections, In1's p orbital along the axis of Vzz holds 0.86 electrons, and the two across it 0.54 each on average; In2's p orbital along the axis of Vzz holds 0.87 electrons, and the two across it 0.67 each on average. These counts move charge from anions to cations, so they compare only between sites with like neighbours, and to about 0.03 electron. In our tests such counts followed large changes of a gradient, but not always those of about 10%.", "At Co and Zn, a coarser mesh of k-points may change the gradient by up to a quarter, or by 0.04 × 10²¹ V/m² where it is small."]}, "run_times": {"this_property": ["r²SCAN single point with electric field gradients, 2 runs (16 atoms, spin-polarised): 57 s (288 k-points) and 84 s (588 k-points) on 16 vCPUs (AMD EPYC).", "r²SCAN single point (16 atoms, 512 k-points, spin-polarised): 1.8 min on 16 vCPUs (AMD EPYC).", "Together these used 67 vCPU-minutes."]}}